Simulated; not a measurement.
{"formula": "LiBeSb", "space_group": "P6_3mc", "property": "second-order optical susceptibility", "method": {"name": "r²SCAN perturbation theory to third order, for the electrons at low frequency with the ions held", "program": "The DFT code, with our own scripts for the figures over directions", "known_error": "In our tests on CdTe, ZnGeP₂, GaAs and ZnO, whose gaps in r²SCAN are under 1.5 eV, the largest entries were 1.2, 1.2, 1.35 and 3.2 times those measured with infrared light (ZnO's by Zu et al., arXiv:2304.14532), and a smaller entry was far rougher."}, "notes": ["The response has local fields but no excitons, and keeps r²SCAN's own gap, which is about 1.1 eV on its k-mesh, though a mesh can miss the band edges.", "d is half of χ⁽²⁾, in Voigt's notation with x along a and z along c. Symmetry, and Kleinman's at low frequency, gives the entries that aren't listed, and all change sign in the inverted crystal.", "A powder's d is Kurtz and Perry's root mean square over orientations, which ignores phase matching. The largest d is a size, without its sign.", "The values leave out spin–orbit coupling.", "The remaining notes are on the crystal's structure and ground state.", "A real form can lie above another if it is made at high pressure or temperature. DFT can also misrank two forms, as r²SCAN puts rutile above anatase, and hcp Co above bcc.", "With spin–orbit coupling a gap in r²SCAN is usually too narrow, so it needn't be nearer the real one than the gap without."], "caution": "The crystal's structure or ground state is in some doubt; see the notes after the results.", "values": {"powder_d_pm_per_V": 68.4, "largest_d_with_pump_and_harmonic_polarised_alike_pm_per_V": 136, "light_polarised_for_that_d": "along c", "d_pm_per_V": {"d33": -136, "d31": -23.8}, "refractive_indices_for_light_polarised": {"across c": 3.382, "along c": 3.507}, "miller_ratio_pm_per_V": 0.055}, "structure": {"cell": {"a": 4.162, "c": 6.768}, "sites": [["Li", "2a", 0, 0, 0], ["Be", "2b", "1/3", "2/3", 0.1484], ["Sb", "2b", "1/3", "2/3", 0.7649]], "relaxed_in": "r²SCAN", "starting_structure": "a measured one from the Crystallography Open Database"}, "ground_state": {"method": "r²SCAN", "program": "dft", "energy_above_hull_meV_per_atom": 15, "magnetic_order": "none"}, "notes_on_the_results": {"notes": ["Miller's ratio is the powder's d over the cube of the mean linear susceptibility. The run bounds its own numerical error at 0.02 pm/V in an entry of d.", "The remaining notes are on the crystal's structure and ground state.", "The crystal lies 15 meV per atom above another structure of this formula, one from the Materials Project in space group F-43m.", "Without spin–orbit coupling, a narrow gap in r²SCAN of a compound of Sb, Te, Hg or Tl can be too wide as well as too narrow."]}, "run_times": {"this_property": ["r²SCAN DFPT Raman tensors and χ⁽²⁾ with their ground state (6 atoms, 144 k-points, 1,352-point k-mesh for the density and further k-points of its own for the field's response): 2.3 min on 16 vCPUs (AMD EPYC)."]}}